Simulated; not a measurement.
{"formula": "Y4S3", "space_group": "C2/m", "property": "band gap", "method": {"name": "HSE06, without phonons or spin–orbit coupling", "program": "dft", "known_error": "In our tests HSE06 closed several narrow gaps, of up to 0.3 eV, and an optical one of 0.75 eV. A zero can also be false where the real crystal has a lower symmetry."}, "notes": ["The calculation keeps the crystal's symmetry, so it could miss a gap that needs orbitals or charges to order, or atoms to pair."], "structure": {"cell": {"a": 12.848, "b": 3.863, "c": 6.693, "beta": 100.49}, "sites": [["Y", "4i", 0.1249, 0, 0.3764], ["Y", "4i", 0.3745, 0, 0.1263], ["S", "2a", 0, 0, 0], ["S", "4i", 0.252, 0, 0.7515]], "relaxed_in": "r²SCAN", "starting_structure": "a guess, made by putting other elements into another crystal's structure, and relaxing or resizing it with learned potentials"}, "values": {"band_gap_eV": 0.0}, "ground_state": {"method": "r²SCAN", "program": "dft", "energy_above_hull_meV_per_atom": 1, "band_gap_eV": 0.0, "magnetic_order": "none"}, "run_times": {"this_property": ["HSE06 single point with band energies (7 atoms, 96 k-points, bands at 13 k-points): 35 min on 16 vCPUs (AMD EPYC)."]}}